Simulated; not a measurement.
{"formula": "YMnO3", "space_group": "Pnma", "property": "Bader charges", "method": {"name": "r²SCAN+U (U = 1.7 eV on Mn), with Bader's analysis of the density", "program": "our DFT code", "known_error": "In our tests on over 100 crystals, our DFT code's and VASP's mean charges of an element differed by 0.01 e in the median, and by about 0.3 e at most, in perchlorates, where our DFT code's match a calculation with all the electrons."}, "notes": ["A Bader charge is not an oxidation state: in a salt it's usually smaller, and in an alloy it also counts how the atoms share the space.", "Our own script averages the atoms' charges, and gives any maximum of the density on a bond between two like atoms of a non-metal or metalloid to those atoms.", "The remaining notes are on the crystal's structure and ground state.", "A real form can lie above another if it is made at high pressure or temperature. DFT can also misrank two forms, as r²SCAN puts rutile above anatase, and hcp Co above bcc.", "In our tests on oxides, the gap in r²SCAN with a U missed measured ones by 0.5 eV on average, and was about as often too wide as too narrow.", "r²SCAN+U can choose the wrong magnetic order, or give one to a crystal that really has none."], "values": {"mean_charges_e": {"Y": 2.24, "Mn": 1.79, "O": -1.35}, "mean_basin_volumes_Å3": {"Y": 12.0, "Mn": 7.7, "O": 12.4}}, "structure": {"cell": {"a": 5.834, "b": 7.388, "c": 5.278}, "sites": [["Y", "4c", 0.0831, 0.25, 0.4821], ["Mn", "4a", 0, 0, 0], ["O", "4c", 0.4603, 0.25, 0.6146], ["O", "8d", 0.1731, 0.5545, 0.7018]], "relaxed_in": "r²SCAN+U (U = 1.7 eV on Mn)", "starting_structure": "a calculated one from the Materials Project"}, "ground_state": {"method": "r²SCAN+U", "program": "our DFT code", "energy_above_hull_meV_per_atom": 7, "magnetic_order": "ferromagnetic"}, "notes_on_the_results": {"notes": ["The remaining notes are on the crystal's structure and ground state.", "The crystal lies 7 meV per atom above another structure of this formula, a measured one (COD 2011820) in space group P6_3cm."]}, "run_times": {"this_property": ["Our DFT code, r²SCAN+U single point with Bader charges (20 atoms, 192 k-points, spin-polarised): 34 s on 16 vCPUs (AMD EPYC)."]}}